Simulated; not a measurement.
{"series": "IrCl* → Ir* + Cl* on Ir(111)", "what_changes": "the layer that covers the face", "about": "These values are gathered from the members' own records, and the series may have further members that aren't given here. A pair of members is compared in the methods that have both. The methods disagree on it if two put it in opposite orders, each by more than any stated margin, and it's otherwise too close to tell if one is within that margin. Signs are counted likewise. A percentage is null where the mean size is within the margin. Agreement between methods doesn't show that they're right.", "quantities": [{"quantity": "the top above the reactants, in eV", "methods_and_checks": ["Plane-wave PAW DFT. rev-vdW-DF2 made the structures and vibrations, from starts that learned potentials proposed, and r²SCAN+rVV10, optB88-vdW and RPBE are single points on those structures. optB88-vdW is close kin to rev-vdW-DF2, so their agreement shows little. RPBE has no dispersion, so it binds large fragments too weakly, to the slab and to each other. A star marks what is adsorbed. Energies are electronic, with no zero-point energy unless they say so. PET-MAD ran with D3 dispersion. A covered cell keeps its whole layer, and no barrier to getting through that is counted. Against 15 barriers of small molecules on Ru, Rh, Ir and NiAl, derived from measurements (three are those of functionals that match molecular beams, one of them RPBE), the mean absolute error was 0.41 eV (46% of the mean size) in rev-vdW-DF2, 0.50 (55%) in r²SCAN+rVV10, 0.35 (39%) in optB88-vdW and 0.16 (18%) in RPBE. On average rev-vdW-DF2 put the 7 from the gas 0.56 eV (77%) too low, the 5 splittings on the surface 0.29 eV (31%) too low and the 3 recombinations 0.28 eV (22%) too high. In rev-vdW-DF2, 29 differences between them of over 0.2 eV (0.87 on average) were 58% off, and 86% had the right sign. So rev-vdW-DF2 missed our pass mark (0.2 eV and 25%, with differences under 50% off and 85% right in sign). RPBE met it. Trends between faces are barely tested. No measured case had a halogen, a precursor or a large ligand, or was on Mo or a silicide. That check is of clean faces. Among spectators only two values were checked, water's binding among O on Ru and CO's barrier to burning among O on Rh (with 0.44 of a layer, against the measured 0.5), and the mean absolute error was 0.18 eV (20% of the mean size) in rev-vdW-DF2, 0.33 (37%) in r²SCAN+rVV10, 0.18 (21%) in optB88-vdW and 0.27 (30%) in RPBE. These are too few for a pass."], "members": [{"member": "none", "rev-vdW-DF2": 1.1, "r²SCAN+rVV10": 1.14, "optB88-vdW": 1.09, "RPBE": 1.41}, {"member": "N*, 4 in the cell, or 3.9 a nm²", "rev-vdW-DF2": 1.39, "r²SCAN+rVV10": 1.39, "optB88-vdW": 1.36, "RPBE": 1.65}, {"member": "I*, 6 in the cell, or 5.8 a nm²", "rev-vdW-DF2": 0.47, "r²SCAN+rVV10": 0.47, "optB88-vdW": 0.41, "RPBE": 0.74}, {"member": "CO*, 8 in the cell, or 7.8 a nm²", "note": "Its own record lists doubts. ", "rev-vdW-DF2": 1.38, "r²SCAN+rVV10": 1.32, "optB88-vdW": 1.41, "RPBE": 1.87}, {"member": "O*, 10 in the cell, or 9.7 a nm²", "note": "Its own record lists doubts. ", "rev-vdW-DF2": 2.17, "r²SCAN+rVV10": 2.08, "optB88-vdW": 2.27, "RPBE": 2.62}, {"member": "Si*, 17 in the cell, or 16.5 a nm²", "note": "Its own record lists doubts. ", "r²SCAN+rVV10": 0.67, "optB88-vdW": 0.67, "RPBE": 0.4}]}]}